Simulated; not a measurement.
{"formula": "Cs2RhBr2Cl4", "space_group": "I4/mmm", "property": "magnetic ordering temperature, exchange couplings and magnons", "method": {"name": "r²SCAN linear response, with a classical Monte Carlo", "program": "The DFT code and UppASD 6.0.2"}, "notes": ["These values belong to the calculated collinear order, which may well not be the real one, and another order would have others.", "The spins are turned slightly, with all the electrons free to relax, and the energy is mapped on E = −Σ J e·e over pairs of unit vectors, so a positive J favours parallel spins.", "The Curie–Weiss temperature is much rougher than an ordering temperature, and can have the wrong sign where couplings compete.", "A coupling's neighbours are the number of such pairs that an atom of its first site has, on average.", "The remaining notes are on the crystal's structure and ground state.", "Without a U, r²SCAN+rVV10 can turn an insulating oxide or halide with moments into a metal.", "r²SCAN+rVV10 can give a metal moments that are too large, or that the real one lacks, and can choose the wrong order."], "caution": "Some of these results are doubtful; see the notes after them.", "structure": {"cell": {"a": 7.455, "c": 9.561}, "sites": [["Cs", "4d", 0, 0.5, 0.25], ["Rh", "2a", 0, 0, 0], ["Br", "4e", 0, 0, 0.2575], ["Cl", "8h", 0.2224, 0.2224, 0]], "relaxed_in": "r²SCAN+rVV10", "starting_structure": "a calculated one from the Alexandria database"}, "values": {"curie_temperature_K": 74, "mean_field_temperature_K": 96, "curie_weiss_temperature_K": 96, "model_keeps_the_order": true, "magnon_bandwidth_meV": 100, "spin_wave_stiffness_meV_Å2": 396, "exchange_stiffness_pJ_per_m": 0.6, "mean_spins_with_what_they_induce_μB": {"Rh": 1.0}, "chief_couplings": [{"pair": "Rh–Rh", "distance_Å": 7.12, "neighbours": 8, "J_meV": 3.13}, {"pair": "Rh–Rh", "distance_Å": 7.45, "neighbours": 4, "J_meV": 0.21}, {"pair": "Rh–Rh", "distance_Å": 10.54, "neighbours": 2, "J_meV": -0.38}, {"pair": "Rh–Rh", "distance_Å": 10.54, "neighbours": 2, "J_meV": 0.18}, {"pair": "Rh–Rh", "distance_Å": 12.12, "neighbours": 8, "J_meV": -0.12}]}, "ground_state": {"method": "r²SCAN+rVV10", "program": "dft", "energy_above_hull_meV_per_atom": 25, "magnetic_order": "ferromagnetic", "kind_of_order_is_decided_in_this_method": false}, "notes_on_the_results": {"notes": ["An oxide or a halide without a gap is often a false metal, whose couplings can be far from the real crystal's.", "In this calculation it is a metal. The moment on Br (0.13 μB) counts as induced, and not as a spin. Induced moments are by Hirshfeld's partitioning.", "All of one atom's couplings add up to: Rh +24.8 meV. The model fades them out between 12 and 24 Å, and each sum is of the faded ones, though the chief couplings are given whole. Pairs that the crystal's symmetry relates have different couplings in this order, which no Heisenberg model on a rigid lattice would give. One cause may be that the order strains the cell, so that the pairs' lengths differ from those listed by up to 0.08 Å. The couplings are therefore averaged for all but the magnons, and then add up to: Rh +24.8 meV.", "In the model this order is stable against every small turn, so no spiral, canting or other order lies lower.", "Moments this small change their size as they turn, which the model leaves out, so the temperatures may be wrong by a factor of two or more.", "The magnons are from linear spin-wave theory without anisotropy. Their stiffness is the geometric mean of three principal values that run from 340 to 510 meV Å². The higher magnons would be broadened by the electrons' spin flips. The model holds these small moments at a fixed size, so its magnons may be far off.", "The response is on a k-mesh of 343 points, with a smearing of 0.1 eV.", "A metal's distant couplings converge slowly. In our test on 142 metals of up to 16 atoms, by the force theorem, a k-mesh 1.5 times as fine, with the couplings faded out by 36 Å, changed the mean-field temperature by a median 1%. It changed those stiffnesses and magnon speeds that we would give as values by a median 3%, and one in ten by over 14%, and it reversed the order's stability against small turns in 9 of the metals.", "The remaining notes are on the crystal's structure and ground state.", "The magnetic order is undecided, since the lowest states are too close to rank with confidence.", "A distortion to a lower symmetry strains the crystal by up to 0.7% and shifts atoms by up to 0.01 Å, which is averaged out in the structure that is given.", "The ground state leaves out spin–orbit coupling, which is strong on Rh, and can change or remove the moments, and with them the order and any gap."]}, "run_times": {"this_property": ["r²SCAN single point (9 atoms, 4×4×4 k-mesh, spin-polarised, light settings): 11 s on 4 vCPUs (Intel Xeon).", "r²SCAN single point with exchange couplings (9 atoms, 7×7×7 k-mesh, spin-polarised): 5.7 min on 8 vCPUs (Intel Xeon).", "UppASD, classical Heisenberg Monte Carlo temperature scan with the model's ground state and spin waves (1 spin and 108 couplings per cell, supercells of some thousands of spins): 2.7 min on 2 vCPUs (Intel Xeon).", "Together these used 52 vCPU-minutes."]}}